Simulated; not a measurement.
{"formula": "CsCo2PuBr8", "space_group": "R-3", "property": "refractive index and optical absorption", "method": {"name": "r²SCAN+U+rVV10 by independent particles, moved to HSE06's gap, without excitons, local fields, phonons or spin–orbit coupling", "program": "dft", "known_error": "We have no test on magnets, and in our tests on 54 other crystals with direct gaps over 1.2 eV, it missed the refractive index measured below the gap by 3% on average."}, "notes": ["Spin–orbit coupling, which is left out, splits a partly filled f shell, and may change the gap and this spectrum markedly.", "The onsets share the error of HSE06's gap. We have no test on such magnets, and in our tests on four magnetic dioxides of actinides HSE06 missed the measured gap by 0.3 eV on average.", "The remaining notes are on the crystal's structure and ground state.", "A partly filled 5f shell has several states in r²SCAN, and a calculation can end in one that is up to 0.1 eV per atom above the lowest, with another gap and another ranking of the magnetic orders.", "r²SCAN puts the filled 5f levels of plutonium too high and the empty ones too low, so the real gap may be much wider than r²SCAN's, as it was by 1.5 to 2 eV in our tests of three dioxides.", "With spin–orbit coupling a gap in r²SCAN+U+rVV10 is usually too narrow, so it needn't be nearer the real one than the gap without.", "r²SCAN+U+rVV10 can choose the wrong magnetic order, or give one to a crystal that really has none."], "caution": "Some of these results are doubtful; see the notes after them.", "values": {"refractive_index_at_long_wavelengths": 1.81, "electronic_permittivity": 3.26, "refractive_index_at_589_nm": 1.84, "refractive_index_at_589_nm_by_polarisation": {"across c": 1.83, "along c": 1.86}, "birefringence_at_long_wavelengths": 0.03, "birefringence_at_589_nm": 0.036, "abbe_number": 32, "onset_of_direct_absorption_at_1_per_μm_eV": 3.77, "onset_above_band_gap_eV": 0.71, "onset_of_direct_absorption_at_10_per_μm_eV": 4.99, "direct_absorption_at_589_nm_per_μm": 0, "efficiency_of_an_ideal_solar_cell_0.5_μm_thick_by_direct_absorption_percent": 0.3}, "structure": {"cell": {"a": 6.786, "c": 29.356}, "sites": [["Cs", "3a", 0, 0, 0], ["Co", "6c", 0, 0, 0.2522], ["Pu", "3b", 0, 0, 0.5], ["Br", "6c", 0, 0, 0.3319], ["Br", "18f", -0.0134, 0.3367, 0.4426]], "relaxed_in": "r²SCAN+U+rVV10 (U = 2.3 eV on Co)", "starting_structure": "a calculated one from the Alexandria database"}, "ground_state": {"method": "r²SCAN+U+rVV10", "program": "dft", "energy_above_hull_meV_per_atom": 62, "magnetic_order": "antiferromagnetic"}, "notes_on_the_results": {"notes": ["Every transition is moved up by 2.05 eV, which makes the least direct gap 3.11 eV, as in HSE06. The band gap in HSE06 is 3.06 eV, and without phonons nothing is absorbed between the two.", "The transition across r²SCAN+U+rVV10's least direct gap is forbidden or nearly so: its Kane energy 2|p|²/m is under 0.01 eV. No transition at that point up to 3.0 eV higher has a mean Kane energy of 1 eV.", "Direct absorption that is under 1 per μm, but can still matter in a thick piece, begins at the least direct gap of 3.11 eV.", "Some polarisation reaches 1 per μm at 3.75 eV, and at 3.86 eV all of them do, a spread of 0.10 eV. By axis, it is first reached at 3.83 eV across c and 3.75 eV along c.", "Up to 10 eV, the mean ε₂, smoothed by 0.1 eV, has peaks of 0.81 at 5.1 eV and 1.6 at 6.2 eV.", "Sunlight (AM1.5G) offers 1.5 mA/cm² above the band gap of 3.06 eV, of which a film 500 nm thick on a mirror, with no reflection at its front, absorbs 0.1. With only the radiative loss of a perfect absorber with that gap, a film's efficiency would be 0.3%. That is as uncertain as the absorption near the edge.", "The shift exceeds the gap that it corrects, so the strength of the absorption near the edge is uncertain. Where that absorption is strong, the index is uncertain too, even at long wavelengths. In a magnet one shift for all transitions is crude, and those within an ion's own shell, which colour many such crystals, are missing. Its magnetic order, with its orbitals, has less symmetry than the given structure, and so adds to any difference between polarisations. Domains, or warmth, would average that part out. With Pu, spin–orbit coupling could lower the edge by anything from almost nothing to about 1.2 eV, and no value from this spectrum is corrected for that. If p, d or f levels of Pu form a band edge, spin–orbit coupling mixes them, which can brighten a weak or forbidden transition, though not one that parity forbids, and can shrink the spread between polarisations. r²SCAN+U+rVV10 misplaces the f levels of Pu, so the transitions from or to them are unreliable.", "The order of its spins splits polarisations that the given structure makes alike, so the spread of the onsets is unsure, and the birefringence may owe something to that order.", "The remaining notes are on the crystal's structure and ground state.", "The ground state's moments on plutonium are the spins alone, without the orbital moments that spin–orbit coupling brings. The real moments on plutonium, and their order, may be quite different, or they may vanish.", "In its magnetic order, a distortion strains the crystal by up to 0.3%, which is averaged out in the structure that is given."]}, "run_times": {"this_property": ["HSE06 single point with band energies, 2 runs (24 atoms, 12 k-points, bands at 6 k-points, spin-polarised): 22 to 24 min each on 32 vCPUs (Intel Xeon).", "PBEsol+U single point, 2 runs (24 atoms, 6 k-points, spin-polarised): 4.0 to 4.5 min each on 4 vCPUs (Intel Xeon).", "PBEsol+U search for the lowest filling of the orbitals (24 atoms, 6 k-points, spin-polarised, light settings): 16 min on 4 vCPUs (Intel Xeon).", "r²SCAN+U+rVV10 single point with independent-particle optics, 2 runs (24 atoms, 54 k-points, spin-polarised): 8.9 min (1 k-point for the optics, 83 empty bands) and 34 min (178 empty bands, k·p interpolation between the k-points) on 16 vCPUs (AMD EPYC).", "r²SCAN+U+rVV10 single point with independent-particle optics, with its SCF unconverged (24 atoms, 54 k-points, 1 k-point for the optics, 83 empty bands, spin-polarised): 6.3 min on 16 vCPUs (Intel Xeon).", "Together these used 39 vCPU-hours."]}}